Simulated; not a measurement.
{"formula": "Sr2PtAlO6", "space_group": "P-1", "property": "electric field gradients and quadrupole couplings", "method": {"name": "r²SCAN", "program": "dft", "known_error": "In our tests on 74 crystals, 83 quadrupole couplings of various elements lay typically 10% from the measured ones, and within 25% four times in five, though small ones can be far off."}, "notes": ["The gradients are for atoms at rest. Vzz is the tensor's principal value of largest size. A coupling is the size of eQVzz/h, for the isotope's tabulated quadrupole moment Q (Stone, IAEA, INDC(NDS)-0833, 2021). A site's number counts its element's sites in the structure's order.", "Spin–orbit coupling is left out, which can move the gradients at and beside Pt. In our tests it moved some heavy elements' by next to nothing, and Bi's in Bi₂Se₃ by over half.", "The remaining notes are on the crystal's structure and ground state.", "The crystal's structure is within 0.1 Å of space group C2/m."], "caution": "Some of these results are doubtful; see the notes after them.", "structure": {"cell": {"a": 5.455, "b": 5.457, "c": 5.458, "alpha": 60.03, "beta": 60.21, "gamma": 60.09}, "sites": [["Sr", "2i", 0.2499, 0.2499, 0.2502], ["Pt", "1a", 0, 0, 0], ["Al", "1h", 0.5, 0.5, 0.5], ["O", "2i", 0.2364, 0.2739, 0.7342], ["O", "2i", 0.2477, 0.7605, 0.7295], ["O", "2i", 0.2812, 0.7479, 0.2295]], "relaxed_in": "r²SCAN", "starting_structure": "a calculated one from the Alexandria database"}, "values": {"sites": {"Sr": {"Vzz_1e21_V_per_m2": -0.71, "asymmetry": 0.62, "isotope": "87Sr", "quadrupole_coupling_size_MHz": 5.25, "highest_NQR_line_MHz": 0.848}, "Pt": {"Vzz_1e21_V_per_m2": null}, "Al": {"Vzz_1e21_V_per_m2": -0.1, "asymmetry": 0.82, "Vzz_axis": "towards a neighbouring O", "isotope": "27Al", "quadrupole_coupling_size_MHz": 0.357, "highest_NQR_line_MHz": 0.097}, "O1": {"Vzz_1e21_V_per_m2": 12.7, "asymmetry": 0.02, "isotope": "17O", "quadrupole_coupling_size_MHz": 7.83, "highest_NQR_line_MHz": 2.35}, "O2": {"Vzz_1e21_V_per_m2": 12.7, "asymmetry": 0.01, "isotope": "17O", "quadrupole_coupling_size_MHz": 7.83, "highest_NQR_line_MHz": 2.35}, "O3": {"Vzz_1e21_V_per_m2": 12.7, "asymmetry": 0.05, "isotope": "17O", "quadrupole_coupling_size_MHz": 7.83, "highest_NQR_line_MHz": 2.35}}}, "ground_state": {"method": "r²SCAN", "program": "dft", "energy_above_hull_meV_per_atom": 6, "magnetic_order": "none"}, "notes_on_the_results": {"notes": ["In 10²¹ V/m², Vzz comes out as +0.92 (asymmetry 0.22) at Pt. That isn't given as a value, since it's what is left of large parts that cancel, on which our codes have disagreed.", "By Löwdin's projections, Al's p orbital along the axis of Vzz holds 0.45 electrons, and the two across it 0.45 each on average. These counts move charge from anions to cations, so they compare only between sites with like neighbours, and to about 0.03 electron. In our tests an imbalance of under 0.2 electron followed the gradient poorly.", "At Sr, O1, O2 and O3, a coarser mesh of k-points may change the gradient by up to a quarter, or by 0.04 × 10²¹ V/m² where it is small.", "Where the asymmetry is near 1, Vzz's sign and axis say little.", "The remaining notes are on the crystal's structure and ground state.", "Spin–orbit coupling takes the ground state's density of states at the Fermi level from 0.49 to 0.33 per eV per atom."]}, "run_times": {"this_property": ["r²SCAN single point with electric field gradients, 2 runs (10 atoms): 24 s (12×12×12 k-mesh) and 55 s (15×15×15 k-mesh) on 16 vCPUs (AMD EPYC).", "r²SCAN single point (10 atoms, 9×9×9 k-mesh): 20 s on 16 vCPUs (AMD EPYC).", "Together these used 26 vCPU-minutes."]}}